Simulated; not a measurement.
{"formula": "AcAgSeS", "space_group": "R-3m", "property": "band gap", "method": {"name": "HSE06, without phonons or spin–orbit coupling, but for the values that name the coupling", "program": "dft", "known_error": "In our tests on 80 compounds of Cu or Ag, HSE06 missed the measured gap by 0.35 eV on average, and was usually too narrow."}, "notes": ["HSE06's band edges were sought on its k-mesh, at points where the ground state's bands lie at or near their edges, and where its own levels pointed to a narrower gap. So a place that symmetry doesn't fix is usually taken from those bands, and is only rough.", "The change that spin–orbit coupling makes to the gap is from HSE06 made self-consistent with it.", "Coordinates of k are in the reciprocal axes of the conventional cell."], "values": {"band_gap_eV": 2.33, "gap_type": "indirect", "valence_top_at": "near k = (0.13, 0, 1.17)", "conduction_bottom_at": "Γ", "least_direct_gap_eV": 2.38, "least_direct_gap_at": "Γ", "band_gap_with_spin_orbit_eV": 2.27, "gap_type_with_spin_orbit": "direct, or nearly so", "least_direct_gap_with_spin_orbit_eV": 2.27}, "structure": {"cell": {"a": 4.703, "c": 33.836}, "sites": [["Ag", "6c", 0, 0, 0.1949], ["Ac", "6c", 0, 0, 0.3921], ["Se", "6c", 0, 0, 0.1147], ["S", "6c", 0, 0, 0.3022]], "relaxed_in": "r²SCAN+rVV10", "starting_structure": "a calculated one from the Alexandria database"}, "ground_state": {"method": "r²SCAN+rVV10", "program": "dft", "energy_above_hull_meV_per_atom": 64, "band_gap_eV": 1.82, "band_gap_with_spin_orbit_eV": 1.77, "magnetic_order": "none"}, "notes_on_the_results": {"notes": ["At their nearest, the two edges' k-points lie 0.29 Å⁻¹ apart."]}, "run_times": {"this_property": ["HSE06 single point with band energies, 2 runs (8 atoms): 14 s (25 k-points, bands at 1 k-point) and 39 s (49 k-points, bands at 5 k-points) on 16 vCPUs (Intel Xeon).", "HSE06+SOC single point with band energies (8 atoms, 25 k-points, bands at 1 k-point): 5.6 min on 32 vCPUs (Intel Xeon).", "Together these used 3.2 vCPU-hours."]}}